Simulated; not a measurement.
{"material": "amorphous SiO₂/largely crystalline HfO₂ with an oxide layer of Ce, at 3.6×10¹⁴ cations/cm²", "family": "thinner and thicker dipole layers between amorphous silica and largely crystalline hafnia", "design": {"dopant": "Ce", "codopant": null, "share": 50, "cations": 4}, "added_cations_1e14_per_cm2": {"Ce": 3.63}, "method": "Learned potentials made this structure. NEP89 quenched the two films, and PET-MAD relaxed them, and then, with every mass set to 25 u, melted the middle of the stack at 5000 K, held it at 3200 K for 4.5 ps, cooled it to 1400 K in 9 ps and then to 100 K, and relaxed it. r²SCAN at 500 eV (PAW, Γ point, dipole correction) then relaxed it for up to 12 steps, towards 0.12 eV/Å. Atoms tagged 0 stayed where the potentials put them, and those tagged 2 moved as one body. The undoped stacks' and crystalline oxides' values were calculated beforehand in the DFT code, with the same PAW files. A threshold shift is the vacuum step of a blank, which is the same stack with a layer of HfO₂, less this stack's. The blank's layer has as many cations as this one. What HSE06 adds to the blank is taken from a blank with eight. No cell was tested for whether bonds still join the silica to the hafnia.", "check_against_measurements": "At this dose the method failed its check. With La, Al and Y, mean shifts from the blank were 0.165 V off, where predicting no shift gives 0.166, though the three came out in the measured order. From the stack with no layer, which wasn't the check's zero, they were 0.05 V off. The measured values were interpolated or scaled from other doses, and the other elements and quantities are unchecked at this one. No measured shift was compared for Ce.", "limits": "There is no silicon channel, gate metal or fixed charge, and the layer was put at the interface by hand. The potentials have no explicit long-range electrostatics. PET-MAD's energies favour large dipoles more than r²SCAN's do, so it probably exaggerates differences between layers. The slab's free faces can set its gap. The melt's height is fixed by an assumed volume for each oxide, which the added thickness mostly repeats.", "note": "This is one small glass. Its step scatters from glass to glass by 0.6 to 1.2 V, depending on the layer, so only the mean of many is a prediction. A state's shares are as the DFT code divides it among the atoms, and another division would give other shares.", "zero_of_the_shifts": "The blank only adds HfO₂ to HfO₂, which should shift nothing, yet its vacuum step lies 0.21 ± 0.05 V from that of the stack with no layer, for an unknown cause. So the zero of these shifts is unsure by about that much, and those from the blank were mostly more negative than the measured ones.", "threshold_shift_of_all_cells_V": {"mean": -0.343, "standard_error": 0.061, "cells": 125, "mean_from_the_stack_with_no_layer": -0.133}, "r2SCAN": {"vacuum_step_hafnia_less_silica_eV": -0.719, "slab_gap_eV": 0.613, "highest_filled_state_shares": {"Si": 0.0, "O": 0.96, "Hf": 0.04, "Ce": 0.0}, "lowest_empty_state_shares": {"Si": 0.0, "O": 0.04, "Hf": 0.0, "Ce": 0.96}, "threshold_shift_V": -1.689, "largest_force_left_eV_per_angstrom": 0.118, "dopants": {"Ce": {"effective_coordination_number": 4.84, "oxygen_bond_angstrom": 2.23, "share_of_its_oxygens_on_Si": 0.4, "share_of_its_oxygens_on_Hf": 0.75}}, "Si_O_Si_bridges": 43, "oxygens_on_one_Si": 10, "O_O_bonds": 0}, "structure_from_the_learned_potentials": {"cell_angstrom": [10.5, 10.5, 28.0], "elements": "Si O O O O O Si O O O O O Si Si O Si O O O Si O O O Si O Si Si Si O O Si Si O Si Si Si O O O Si Si O Si O O Si O O O O O Si O Si O O O O Si O Si O Si O O O O O O O O O O O O O O O Hf Hf O O O O O Hf Hf Hf Hf O O O O O O O Hf O Hf Hf O Hf O Hf Hf O O O O O Hf O O O O O O Hf O O O Hf O O Hf Hf O Hf O O Hf O Hf Hf O Hf O O O O O O Hf Hf O Ce O Ce Ce O Ce O O O O O", "tags": "110111110011111110000100100001110110001000001000001010101010001011100111111222121221212111212211212222212221112112122112121111122212212211122211111111111111", "positions_angstrom": [[10.163, 1.72, 11.711], [3.842, 5.87, 14.884], [5.498, 1.942, 7.72], [8.549, 1.647, 12.025], [2.474, 1.612, 14.688], [3.604, 8.007, 9.812], [2.515, 6.883, 9.358], [0.343, 2.874, 12.621], [8.62, 5.064, 6.62], [3.021, 6.167, 7.926], [3.642, 1.33, 12.35], [7.482, 3.533, 13.515], [4.972, 8.609, 10.439], [7.437, 2.818, 12.039], [8.093, 10.48, 17.094], [7.373, 3.795, 15.138], [5.328, 7.749, 11.74], [2.45, 4.68, 5.717], [6.457, 4.384, 7.949], [3.416, 8.642, 6.181], [3.221, 0.674, 7.36], [8.307, 5.822, 9.153], [1.993, 8.897, 6.977], [6.089, 3.212, 6.898], [0.216, 3.658, 17.491], [8.752, 9.887, 7.242], [2.376, 6.126, 6.412], [6.188, 8.374, 7.732], [5.011, 3.895, 5.894], [3.945, 1.746, 9.845], [4.715, 4.816, 14.014], [4.72, 1.218, 11.166], [9.232, 0.253, 5.943], [8.488, 5.428, 10.71], [0.95, 6.096, 11.771], [0.744, 7.982, 7.504], [3.233, 3.182, 7.713], [9.786, 8.64, 7.415], [1.092, 7.616, 9.034], [7.53, 5.58, 7.736], [8.826, 3.444, 6.522], [0.48, 1.343, 7.56], [0.002, 1.269, 6.001], [3.533, 9.895, 5.151], [2.134, 5.942, 10.627], [3.462, 3.5, 6.114], [7.404, 2.807, 6.05], [4.726, 8.61, 7.114], [8.807, 0.345, 8.562], [3.287, 2.171, 5.207], [0.798, 5.466, 18.941], [3.953, 1.818, 8.262], [0.214, 0.262, 12.129], [2.821, 0.724, 5.754], [1.456, 5.334, 13.143], [9.991, 2.781, 5.594], [6.025, 2.118, 11.579], [9.069, 2.975, 8.063], [6.209, 6.61, 12.44], [6.768, 6.92, 7.314], [9.789, 1.638, 8.621], [0.836, 6.633, 6.574], [3.824, 1.868, 13.853], [7.237, 9.408, 7.068], [4.994, 10.156, 10.887], [10.347, 1.929, 10.103], [5.611, 0.867, 17.493], [3.229, 7.18, 5.5], [1.272, 0.677, 5.24], [10.033, 5.549, 11.173], [7.885, 3.94, 10.962], [6.144, 8.478, 9.332], [5.632, 6.887, 17.527], [6.393, 1.878, 19.738], [2.914, 3.929, 16.928], [10.107, 5.367, 22.8], [2.05, 5.373, 22.839], [7.618, 3.625, 21.031], [6.524, 0.446, 15.617], [0.902, 0.117, 22.42], [5.831, 9.063, 15.946], [10.144, 3.616, 20.842], [2.051, 8.866, 22.839], [5.301, 5.248, 12.572], [4.851, 5.379, 22.781], [1.511, 0.132, 15.765], [3.482, 8.872, 21.305], [1.939, 3.787, 18.647], [5.067, 2.542, 18.582], [0.38, 7.603, 17.81], [4.853, 1.878, 22.783], [8.463, 5.666, 18.979], [10.144, 7.119, 20.843], [4.893, 7.124, 20.822], [3.076, 7.175, 17.033], [8.763, 1.576, 19.097], [8.735, 5.374, 21.327], [3.172, 2.193, 19.141], [8.734, 1.875, 21.327], [0.902, 7.119, 22.422], [7.62, 7.126, 21.032], [6.143, 0.127, 22.414], [4.852, 8.876, 22.779], [4.366, 5.39, 16.95], [0.903, 3.618, 22.422], [2.364, 0.119, 21.021], [4.892, 3.622, 20.826], [9.148, 7.506, 14.096], [0.816, 7.608, 12.348], [1.853, 9.182, 14.31], [6.144, 3.626, 22.414], [7.41, 2.318, 15.824], [8.361, 7.454, 17.0], [7.292, 5.376, 22.844], [5.672, 4.181, 17.79], [2.366, 3.622, 21.024], [10.107, 8.875, 22.799], [9.763, 9.251, 17.57], [0.434, 0.357, 17.582], [2.053, 1.868, 22.839], [5.85, 4.492, 15.191], [6.144, 7.126, 22.411], [3.786, 3.509, 13.79], [3.321, 5.389, 19.052], [7.522, 8.026, 15.18], [7.188, 7.253, 18.755], [3.112, 10.051, 16.687], [3.483, 1.871, 21.307], [7.294, 1.878, 22.849], [7.616, 0.128, 21.033], [7.061, 0.198, 18.956], [7.291, 8.878, 22.845], [3.482, 5.374, 21.307], [4.428, 8.811, 17.493], [2.363, 7.122, 21.02], [8.734, 8.877, 21.325], [8.486, 8.906, 19.204], [5.163, 1.294, 14.484], [5.989, 8.989, 18.842], [4.891, 0.125, 20.826], [10.111, 1.868, 22.795], [10.142, 0.115, 20.84], [2.054, 7.093, 18.827], [9.85, 5.661, 17.455], [8.537, 4.579, 15.948], [1.041, 3.55, 14.521], [6.437, 6.974, 13.977], [1.749, 7.144, 14.761], [9.992, 9.183, 13.304], [7.794, 9.848, 14.389], [9.341, 2.057, 17.199], [0.631, 5.691, 15.754], [3.231, 8.694, 19.18], [0.055, 1.812, 15.34], [10.323, 9.308, 15.638], [7.581, 6.433, 11.617]]}, "structure_after_r2SCAN": {"cell_angstrom": [10.5, 10.5, 28.0], "elements": "Si O O O O O Si O O O O O Si Si O Si O O O Si O O O Si O Si Si Si O O Si Si O Si Si Si O O O Si Si O Si O O Si O O O O O Si O Si O O O O Si O Si O Si O O O O O O O O O O O O O O O Hf Hf O O O O O Hf Hf Hf Hf O O O O O O O Hf O Hf Hf O Hf O Hf Hf O O O O O Hf O O O O O O Hf O O O Hf O O Hf Hf O Hf O O Hf O Hf Hf O Hf O O O O O O Hf Hf O Ce O Ce Ce O Ce O O O O O", "tags": "110111110011111110000100100001110110001000001000001010101010001011100111111222121221212111212211212222212221112112122112121111122212212211122211111111111111", "positions_angstrom": [[10.093, 1.503, 11.688], [3.634, 5.563, 14.736], [5.498, 1.942, 7.72], [8.466, 1.421, 11.929], [2.31, 1.306, 14.616], [3.568, 7.869, 9.854], [2.457, 6.799, 9.36], [0.243, 2.629, 12.651], [8.62, 5.064, 6.62], [3.021, 6.167, 7.926], [3.431, 1.093, 12.229], [7.408, 3.348, 13.37], [4.952, 8.444, 10.445], [7.351, 2.589, 11.926], [7.87, 10.121, 16.894], [7.18, 3.478, 14.987], [5.322, 7.528, 11.706], [2.45, 4.68, 5.717], [6.457, 4.384, 7.949], [3.416, 8.642, 6.181], [3.221, 0.674, 7.36], [8.295, 5.759, 9.157], [1.993, 8.897, 6.977], [6.089, 3.212, 6.898], [-0.019, 3.331, 17.328], [8.752, 9.887, 7.242], [2.376, 6.126, 6.412], [6.188, 8.374, 7.732], [5.011, 3.895, 5.894], [3.925, 1.625, 9.82], [4.512, 4.52, 13.862], [4.614, 1.023, 11.145], [9.232, 0.253, 5.943], [8.408, 5.157, 10.65], [0.844, 5.826, 11.691], [0.744, 7.982, 7.504], [3.233, 3.182, 7.713], [9.786, 8.64, 7.415], [1.072, 7.597, 9.034], [7.53, 5.58, 7.736], [8.826, 3.444, 6.522], [0.48, 1.343, 7.56], [0.002, 1.269, 6.001], [3.533, 9.895, 5.151], [2.029, 5.769, 10.539], [3.462, 3.5, 6.114], [7.404, 2.807, 6.05], [4.726, 8.61, 7.114], [8.807, 0.345, 8.562], [3.287, 2.171, 5.207], [0.585, 5.132, 18.763], [3.953, 1.818, 8.262], [0.114, 0.024, 12.059], [2.821, 0.724, 5.754], [1.388, 5.095, 13.06], [9.991, 2.781, 5.594], [5.911, 1.902, 11.589], [9.069, 2.975, 8.063], [6.078, 6.279, 12.365], [6.768, 6.92, 7.314], [9.789, 1.638, 8.621], [0.836, 6.633, 6.574], [3.62, 1.583, 13.74], [7.237, 9.408, 7.068], [4.93, 9.971, 10.929], [10.34, 1.855, 10.114], [5.385, 0.489, 17.305], [3.229, 7.18, 5.5], [1.272, 0.677, 5.24], [9.958, 5.189, 11.114], [7.772, 3.666, 10.789], [6.13, 8.419, 9.334], [5.403, 6.522, 17.358], [6.23, 1.544, 19.51], [2.608, 3.614, 16.705], [9.927, 5.014, 22.599], [1.87, 5.019, 22.638], [7.438, 3.271, 20.83], [6.31, 0.096, 15.434], [0.722, -0.236, 22.218], [5.615, 8.711, 15.753], [9.964, 3.263, 20.641], [1.871, 8.513, 22.638], [5.083, 4.968, 12.413], [4.671, 5.025, 22.58], [1.289, -0.177, 15.613], [3.302, 8.518, 21.103], [1.706, 3.443, 18.488], [4.86, 2.168, 18.393], [0.172, 7.28, 17.608], [4.673, 1.525, 22.581], [8.251, 5.312, 18.804], [9.964, 6.765, 20.642], [4.712, 6.77, 20.621], [2.841, 6.824, 16.849], [8.588, 1.17, 18.905], [8.555, 5.021, 21.126], [2.961, 1.852, 18.933], [8.554, 1.521, 21.125], [0.722, 6.766, 22.22], [7.44, 6.773, 20.83], [5.963, -0.227, 22.213], [4.671, 8.522, 22.577], [4.122, 5.041, 16.803], [0.723, 3.265, 22.22], [2.184, -0.235, 20.82], [4.712, 3.268, 20.625], [8.948, 7.213, 13.931], [0.619, 7.328, 12.245], [1.59, 8.885, 14.127], [5.964, 3.272, 22.213], [7.215, 1.969, 15.6], [8.151, 7.113, 16.842], [7.111, 5.023, 22.643], [5.424, 3.81, 17.592], [2.186, 3.268, 20.823], [9.927, 8.521, 22.597], [9.559, 8.934, 17.411], [0.238, 0.025, 17.42], [1.873, 1.514, 22.638], [5.636, 4.116, 15.011], [5.964, 6.773, 22.21], [3.558, 3.224, 13.67], [3.103, 5.042, 18.843], [7.335, 7.701, 15.042], [6.966, 6.9, 18.6], [2.87, 9.62, 16.467], [3.303, 1.518, 21.106], [7.114, 1.524, 22.648], [7.436, -0.226, 20.831], [6.851, -0.162, 18.774], [7.111, 8.524, 22.644], [3.302, 5.02, 21.105], [4.224, 8.437, 17.315], [2.183, 6.768, 20.818], [8.554, 8.524, 21.124], [8.28, 8.55, 19.014], [4.961, 0.996, 14.333], [5.784, 8.625, 18.657], [4.711, -0.229, 20.624], [9.931, 1.515, 22.594], [9.962, -0.239, 20.639], [1.825, 6.757, 18.654], [9.624, 5.339, 17.302], [8.304, 4.251, 15.852], [0.963, 3.31, 14.533], [6.262, 6.551, 13.929], [1.577, 6.882, 14.63], [9.736, 8.914, 13.13], [7.571, 9.518, 14.192], [9.11, 1.727, 17.014], [0.42, 5.376, 15.573], [3.03, 8.343, 18.985], [-0.101, 1.537, 15.22], [10.08, 9.027, 15.462], [7.474, 6.086, 11.6]]}, "run_times": ["melt and quench of 2 cells with the learned potential PET-MAD, 64 runs (156 atoms): 2,606 to 5,207 s each on 4 vCPUs (AMD EPYC, Intel Xeon).", "r²SCAN relaxation, 128 runs (156 atoms): 310 to 4,120 s each on 16 vCPUs (AMD EPYC, Intel Xeon).", "HSE06 single point, 4 runs (156 atoms): 414 to 1,351 s each on 16 vCPUs (AMD EPYC)."]}